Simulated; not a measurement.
{"subject": "Diffusion of Te along the coincidence interface of Cu(111) with N-terminated WC-type TaN(0001)", "series": ["Solutes and the host's own atoms diffusing along the coincidence interface of Cu(111) with N-terminated WC-type TaN(0001), in which the moving element changes", "Diffusion of Te along interfaces of Cu (fcc), in which the liner or cap changes"], "method": "Plane-wave PAW r²SCAN, at a cutoff of 510 eV, with no spin–orbit coupling, zero-point energy, tunnelling or entropy. The periodic cell has 147 sites and one defect, 8.8 Å from its images. Its size is fixed, as are the atoms at its second interface, 14.0 Å away through the Cu and 9.9 Å on the other side. The perfect crystal's cell has 108 sites, and meshes that are about as dense. A learned potential proposed the defect's forms and the hops between them, some of several atoms at once, from 4.5 Å into the Cu, where heights are negative, to 1.0 Å beyond the interface. The guest wasn't tried on the sites of the TaN or inside that, where it may lie lower. An optimiser of ours then relaxed on r²SCAN's forces the forms that might be lowest, and the forms and saddles of the lowest routes, aiming at 0.03 eV/Å, on 6 k-points and with a Gaussian smearing of 0.25 eV. Those runs had no spin. It passed by those of the host's hops that the potential, corrected by the case's DFT results, put about 0.3 eV or more under their route's top. Hops in which atoms pass from site to site in a ring round the cell were left out. Each relaxed hop was traced from end to end, in steps that move no atom by more than about 1 Å, so a short one may have no points but its ends and its top. No frequencies were calculated. Each energy is a single point on 35 k-points, with a search for lower electronic states, extrapolated from a smearing of 0.15 eV. There the program solves a few k-points and interpolates to the rest, and the search's trials take a coarser mesh. The other methods are such single points on r²SCAN's deciding structures, on 35 k-points, scaled to their own volume of Cu: PBEsol (480 eV, lengths × 0.9964) and RPBE (480 eV, lengths × 1.0269). Lengths, charges and moments are r²SCAN's. A route is a chain of hops that carries Te on without end, at least partly along the named direction, and its migration barrier is its highest point over that defect's lowest form. A guest and its vacancy or extra atom travel together, within about half the cell's width, so routes on which they part are left out. Each activation energy counts from the lowest state in its own cell, so where the interface binds the mover it can have a higher one than the crystal and still carry more. An activation energy adds the cost of forming that defect from the lowest state of Te in the same cell, with the host's atoms taken from or given to the perfect crystal.", "known_errors": "In random cases without a gap, a second search, twice as hard and on another potential, changed the easiest direction's value by 0.03 eV on average (2% of the mean value), and by over 0.1 eV in 4 of 32, and the other direction's by 0.02 eV on average (1% of the mean value), and by over 0.1 eV in 3 of 32. In tests, mostly of metals' grain boundaries, a new search in a cell of about twice the area changed the easiest direction's value by 0.15 eV on average (8% of the mean value), and by over 0.1 eV in 7 of 12, and the other direction's by 0.13 eV on average (6% of the mean value), and by over 0.1 eV in 3 of 11. One ordered boundary or interface at 0 K isn't a real one, which is more disordered and has many routes.", "lab_check": "This sort missed its lab check, of activation energies along wires' interfaces. Differences between liners or caps were off by 0.39 eV, or 128% of their measured size. Real liners and caps are often amorphous, and ours are crystals.", "clean_interface": {"method": "r²SCAN", "surface_cells_of_wire_and_partner": [4, 3], "angle_between_their_shortest_lattice_vectors_deg": 30.0, "wire_strain_percent": 0, "partner_principal_strains_percent": [-0.6, -0.6], "wire_thickness_A": 14.0, "partner_thickness_A": 9.9, "wire_atoms_in_a_full_layer": 12, "wire_atoms_added_at_the_interface": 0, "wires_outer_layers": [{"atoms": 12, "spacing_from_the_partners_first_layer_A": 1.65}], "pairs_across_the_interface": {"Cu-N": {"shortest_A": 1.88, "within_2.44_A": {"pairs_per_nm2": 31.6, "mean_A": 2.1}}, "Cu-Ta": {"shortest_A": 2.92, "within_3.62_A": {"pairs_per_nm2": 40.6, "mean_A": 3.34}}}, "work_of_parting_one_layer_within_the_wire_J_m2": 3.32, "found_by": "learned potentials' searches over translations and the number of the wire's atoms, with the lowest forms relaxed in r²SCAN. The orientation and termination were chosen, and the interface was kept sharp."}, "in_the_perfect_crystal": [{"defect": "Te on a site", "searched": {"PET-MAD": {"starts": 5, "forms": 1}, "r²SCAN": {"forms": 1}}, "forms": [{"form": "A", "Te": {"neighbours_A": {"Cu": [2.63, 2.63, 2.63, 2.63, 2.64, 2.64, 2.64, 2.64, 2.64, 2.64, 2.64, 2.64]}, "next_atom_beyond_those_A": 3.61, "Voronoi_volume_A3": 13.0, "from_the_nearest_Cu_site_A": 0.0, "Bader_charge_e": -0.15}, "over_the_lowest_form_eV": {"r²SCAN": 0.0}}], "lowest_form_over_the_lowest_state_of_Te_here_eV": {"r²SCAN": 0.0, "PBEsol": 0.0, "RPBE": 0.0}}, {"defect": "Te in place of Cu, with one Cu vacancy", "searched": {"PET-MAD": {"starts": 20, "forms": 5, "paths": 9}, "r²SCAN": {"forms": 2, "paths": 2, "further_tops_looked_at": 2}}, "forms": [{"form": "A", "Te": {"neighbours_A": {"Cu": [2.57, 2.57, 2.57, 2.57, 2.63, 2.63, 2.71, 2.72, 2.72, 2.72, 2.76]}, "next_atom_beyond_those_A": 3.43, "Voronoi_volume_A3": 14.4, "from_the_nearest_Cu_site_A": 0.22, "Bader_charge_e": -0.14}, "emptiest_Cu_site_before_it_was_emptied": {"neighbours_A": {"Cu": [2.53, 2.53, 2.53, 2.53, 2.53, 2.53, 2.53, 2.53, 2.53, 2.53, 2.53, 2.53]}, "next_atom_beyond_those_A": 3.58, "Voronoi_volume_A3": 11.4}, "nearest_atom_to_that_site_now_A": 2.31, "Te_to_that_A": 2.31, "over_the_lowest_form_eV": {"r²SCAN": 0.0}}, {"form": "B", "Te": {"neighbours_A": {"Cu": [2.62, 2.63, 2.63, 2.63, 2.63, 2.64, 2.64, 2.65, 2.65, 2.65, 2.65, 2.65]}, "next_atom_beyond_those_A": 3.59, "Voronoi_volume_A3": 13.0, "from_the_nearest_Cu_site_A": 0.02, "Bader_charge_e": -0.15}, "emptiest_Cu_site_before_it_was_emptied": {"neighbours_A": {"Cu": [2.53, 2.53, 2.53, 2.53, 2.53, 2.53, 2.53, 2.53, 2.53, 2.53, 2.53, 2.53]}, "next_atom_beyond_those_A": 3.58, "Voronoi_volume_A3": 11.4}, "nearest_atom_to_that_site_now_A": 2.42, "Te_to_that_A": 4.36, "over_the_lowest_form_eV": {"r²SCAN": 0.55}}], "lowest_form_over_the_lowest_state_of_Te_here_eV": {"r²SCAN": 0.6, "PBEsol": 0.73, "RPBE": 0.54}, "main_hops": [{"hop": 1, "between_forms": ["A", "A"], "atoms_that_move_A": [["Te", 2.1]], "Te_at_the_top": {"neighbours_A": {"Cu": [2.46, 2.46, 2.46, 2.47, 2.82, 2.82, 2.82, 2.82]}, "next_atom_beyond_those_A": 3.35, "Voronoi_volume_A3": 15.9, "Bader_charge_e": -0.1}, "top_over_its_two_ends_eV": {"r²SCAN": [0.47, 0.47]}, "top_over_the_lowest_form_eV": {"r²SCAN": 0.47}}, {"hop": 2, "between_forms": ["A", "B"], "atoms_that_move_A": [["Cu", 2.41]], "Cu_at_the_top": {"neighbours_A": {"Cu": [2.33, 2.34, 2.35, 2.37]}, "next_atom_beyond_those_A": 2.67, "Voronoi_volume_A3": 14.6, "Bader_charge_e": 0.08}, "top_over_its_two_ends_eV": {"r²SCAN": [0.93, 0.39]}, "top_over_the_lowest_form_eV": {"r²SCAN": 0.93}}], "lowest_route_in_any_direction": {"hops_in_a_repeat": 7, "repeat_A": 2.53, "highest_hop": 2, "migration_barrier_eV": {"r²SCAN": 0.93, "PBEsol": 0.93, "RPBE": 0.79}}}, {"defect": "Te as an interstitial, or on a site beside an interstitial Cu atom", "not_calculated": "The learned potential put this defect's forms, and any routes that it found, over 1 eV above another's."}], "at_the_interface": [{"defect": "Te on a site", "searched": {"PET-MAD": {"starts": 20, "forms": 4}, "r²SCAN": {"forms": 3}}, "forms": [{"form": "A", "Te": {"height_A": -2.93, "neighbours_A": {"Cu": [2.52, 2.59, 2.6, 2.6, 2.61, 2.63, 2.63, 2.64, 2.65, 2.66, 2.68, 2.73]}, "next_atom_beyond_those_A": 3.56, "Voronoi_volume_A3": 12.8, "from_the_nearest_Cu_site_A": 0.03, "Bader_charge_e": -0.13}, "over_the_lowest_form_eV": {"r²SCAN": 0.0}}, {"form": "B", "Te": {"height_A": -2.84, "neighbours_A": {"Cu": [2.61, 2.61, 2.61, 2.63, 2.63, 2.63, 2.63, 2.64, 2.64, 2.68, 2.68, 2.69]}, "next_atom_beyond_those_A": 3.48, "Voronoi_volume_A3": 13.0, "from_the_nearest_Cu_site_A": 0.01, "Bader_charge_e": -0.12}, "over_the_lowest_form_eV": {"r²SCAN": 0.04}}], "lowest_form_over_the_lowest_state_of_Te_here_eV": {"r²SCAN": 0.22, "PBEsol": 0.09, "RPBE": 0.27}}, {"defect": "Te in place of Cu, with one Cu vacancy", "searched": {"PET-MAD": {"starts": 96, "forms": 57, "paths": 143}, "r²SCAN": {"forms": 10, "paths": 6, "further_tops_looked_at": 2}}, "forms": [{"form": "A", "Te": {"height_A": -2.68, "neighbours_A": {"Cu": [2.55, 2.56, 2.57, 2.58, 2.62, 2.64, 2.67, 2.69, 2.77, 2.78, 2.78]}, "next_atom_beyond_those_A": 3.31, "Voronoi_volume_A3": 14.2, "from_the_nearest_Cu_site_A": 0.19, "Bader_charge_e": -0.13}, "emptiest_Cu_site_before_it_was_emptied": {"height_A": -0.77, "neighbours_A": {"N": [2.13, 2.14]}, "next_atom_beyond_those_A": 2.48, "Voronoi_volume_A3": 10.9}, "nearest_atom_to_that_site_now_A": 2.16, "Te_to_that_A": 2.33, "over_the_lowest_form_eV": {"r²SCAN": 0.0}}, {"form": "B", "Te": {"height_A": -2.78, "neighbours_A": {"Cu": [2.5, 2.55, 2.55, 2.6, 2.61, 2.66, 2.67, 2.68, 2.7, 2.7, 2.72]}, "next_atom_beyond_those_A": 3.45, "Voronoi_volume_A3": 13.9, "from_the_nearest_Cu_site_A": 0.15, "Bader_charge_e": -0.13}, "emptiest_Cu_site_before_it_was_emptied": {"height_A": -0.77, "neighbours_A": {"N": [2.13, 2.14]}, "next_atom_beyond_those_A": 2.48, "Voronoi_volume_A3": 10.9}, "nearest_atom_to_that_site_now_A": 2.17, "Te_to_that_A": 2.45, "over_the_lowest_form_eV": {"r²SCAN": 0.02}}, {"form": "C", "Te": {"height_A": -2.78, "neighbours_A": {"Cu": [2.49, 2.55, 2.58, 2.58, 2.64, 2.64, 2.66, 2.68, 2.69, 2.69, 2.72]}, "next_atom_beyond_those_A": 3.44, "Voronoi_volume_A3": 13.9, "from_the_nearest_Cu_site_A": 0.17, "Bader_charge_e": -0.13}, "emptiest_Cu_site_before_it_was_emptied": {"height_A": -0.77, "neighbours_A": {"N": [2.13, 2.14]}, "next_atom_beyond_those_A": 2.48, "Voronoi_volume_A3": 10.9}, "nearest_atom_to_that_site_now_A": 2.16, "Te_to_that_A": 2.39, "over_the_lowest_form_eV": {"r²SCAN": 0.07}}, {"form": "D", "Te": {"height_A": -2.85, "neighbours_A": {"Cu": [2.53, 2.57, 2.58, 2.59, 2.63, 2.63, 2.65, 2.65, 2.66, 2.68, 2.68, 2.7]}, "next_atom_beyond_those_A": 3.58, "Voronoi_volume_A3": 12.8, "from_the_nearest_Cu_site_A": 0.09, "Bader_charge_e": -0.14}, "emptiest_Cu_site_before_it_was_emptied": {"height_A": -0.77, "neighbours_A": {"N": [2.13, 2.14]}, "next_atom_beyond_those_A": 2.48, "Voronoi_volume_A3": 10.9}, "nearest_atom_to_that_site_now_A": 2.17, "Te_to_that_A": 3.52, "over_the_lowest_form_eV": {"r²SCAN": 0.51}}, {"form": "E", "Te": {"height_A": -2.89, "neighbours_A": {"Cu": [2.53, 2.56, 2.57, 2.58, 2.58, 2.63, 2.69, 2.71, 2.72, 2.75, 2.79]}, "next_atom_beyond_those_A": 3.42, "Voronoi_volume_A3": 14.3, "from_the_nearest_Cu_site_A": 0.23, "Bader_charge_e": -0.11}, "emptiest_Cu_site_before_it_was_emptied": {"height_A": -2.9, "neighbours_A": {"Cu": [2.42, 2.5, 2.5, 2.51, 2.51, 2.52, 2.53, 2.55, 2.56, 2.56, 2.56, 2.6]}, "next_atom_beyond_those_A": 3.54, "Voronoi_volume_A3": 11.4}, "nearest_atom_to_that_site_now_A": 2.27, "Te_to_that_A": 2.27, "over_the_lowest_form_eV": {"r²SCAN": 0.78}}, {"form": "F", "Te": {"height_A": -2.89, "neighbours_A": {"Cu": [2.53, 2.54, 2.57, 2.58, 2.6, 2.62, 2.68, 2.74, 2.75, 2.76, 2.8]}, "next_atom_beyond_those_A": 3.39, "Voronoi_volume_A3": 14.3, "from_the_nearest_Cu_site_A": 0.25, "Bader_charge_e": -0.12}, "emptiest_Cu_site_before_it_was_emptied": {"height_A": -2.9, "neighbours_A": {"Cu": [2.42, 2.5, 2.5, 2.51, 2.51, 2.52, 2.53, 2.55, 2.56, 2.56, 2.56, 2.6]}, "next_atom_beyond_those_A": 3.54, "Voronoi_volume_A3": 11.4}, "nearest_atom_to_that_site_now_A": 2.26, "Te_to_that_A": 2.26, "over_the_lowest_form_eV": {"r²SCAN": 0.79}}], "lowest_form_over_the_lowest_state_of_Te_here_eV": {"r²SCAN": 0.0, "PBEsol": 0.0, "RPBE": 0.0}, "main_hops": [{"hop": 1, "between_forms": ["one that isn't listed", "one that isn't listed"], "atoms_that_move_A": [["Te", 2.04]], "Te_at_the_top": {"height_A": -2.87, "neighbours_A": {"Cu": [2.45, 2.46, 2.48, 2.48, 2.65, 2.8, 2.84, 2.84]}, "next_atom_beyond_those_A": 3.31, "Voronoi_volume_A3": 15.7, "Bader_charge_e": -0.08}, "top_over_the_lowest_form_eV": {"r²SCAN": 1.23}}, {"hop": 2, "between_forms": ["F", "E"], "atoms_that_move_A": [["Te", 2.03]], "Te_at_the_top": {"height_A": -2.82, "neighbours_A": {"Cu": [2.42, 2.44, 2.45, 2.49]}, "next_atom_beyond_those_A": 2.81, "Voronoi_volume_A3": 15.7, "Bader_charge_e": -0.08}, "top_over_its_two_ends_eV": {"r²SCAN": [0.47, 0.49]}, "top_over_the_lowest_form_eV": {"r²SCAN": 1.26}}, {"hop": 3, "between_forms": ["E", "D"], "atoms_that_move_A": [["Cu", 2.6]], "Cu_at_the_top": {"height_A": -1.85, "neighbours_A": {"Cu": [2.31, 2.31, 2.38, 2.44, 2.62, 2.69, 2.75], "Te": [2.69]}, "next_atom_beyond_those_A": 2.98, "Voronoi_volume_A3": 14.1, "Bader_charge_e": 0.12}, "top_over_its_two_ends_eV": {"r²SCAN": [0.51, 0.77]}, "top_over_the_lowest_form_eV": {"r²SCAN": 1.28}}, {"hop": 4, "between_forms": ["F", "D"], "atoms_that_move_A": [["Cu", 2.66]], "Cu_at_the_top": {"height_A": -1.85, "neighbours_A": {"Cu": [2.29, 2.35, 2.38, 2.41, 2.59, 2.71, 2.85], "Te": [2.67]}, "next_atom_beyond_those_A": 3.01, "Voronoi_volume_A3": 14.1, "Bader_charge_e": 0.12}, "top_over_its_two_ends_eV": {"r²SCAN": [0.54, 0.81]}, "top_over_the_lowest_form_eV": {"r²SCAN": 1.33}}], "lowest_route_along_[-101]": {"hops_in_a_repeat": 16, "repeat_A": {"[-101]": 2.53, "[1-21]": 4.38}, "highest_hop": 4, "migration_barrier_eV": {"r²SCAN": 1.33, "PBEsol": 1.33, "RPBE": 1.13}}, "lowest_route_along_[1-21]": {"hops_in_a_repeat": 16, "repeat_A": {"[-101]": 2.53, "[1-21]": 4.38}, "highest_hop": 4, "migration_barrier_eV": {"r²SCAN": 1.33, "PBEsol": 1.33, "RPBE": 1.13}}}, {"defect": "Te as an interstitial, or on a site beside an interstitial Cu atom", "not_calculated": "The learned potential put this defect's forms, and any routes that it found, over 1 eV above another's."}], "result": {"in the perfect crystal": {"carried_in_r²SCAN_by": "Te in place of Cu, with one Cu vacancy", "activation_energy_eV": {"r²SCAN": 1.54, "PBEsol": 1.66, "RPBE": 1.34}}, "along [-101]": {"carried_in_r²SCAN_by": "Te in place of Cu, with one Cu vacancy", "activation_energy_eV": {"r²SCAN": 1.33, "PBEsol": 1.33, "RPBE": 1.13}}, "along [1-21]": {"carried_in_r²SCAN_by": "Te in place of Cu, with one Cu vacancy", "activation_energy_eV": {"r²SCAN": 1.33, "PBEsol": 1.33, "RPBE": 1.13}}, "segregation_energy_eV_negative_if_bound": {"r²SCAN": -0.02, "PBEsol": 0.07, "RPBE": -0.19}, "easiest_top_over_the_lowest_state_in_the_perfect_crystal_eV": {"r²SCAN": 1.31, "PBEsol": 1.4, "RPBE": 0.93}, "easiest_direction_less_the_perfect_crystal_eV": {"r²SCAN": -0.21, "PBEsol": -0.33, "RPBE": -0.21}, "agreement": "The methods agree on the sign. In r²SCAN, PBEsol and RPBE the activation energy is lower along the interface. They span 0.12 eV, or 36% of the largest.", "with_the_segregation_energy_counted": {"about": "That difference plus the segregation energy is the change in the activation energy of the flux of Te, while it's dilute and in equilibrium with the perfect crystal. A strongly bound one soon fills its sites, and then gains less.", "easiest_direction_less_the_perfect_crystal_eV": {"r²SCAN": -0.23, "PBEsol": -0.25, "RPBE": -0.4}, "agreement": "The methods agree on the sign. In r²SCAN, PBEsol and RPBE that flux has a lower activation energy along the interface. They span 0.17 eV, or 42% of the largest."}, "log10_rates": {"about": "The common logarithm of (kT/h) exp(−E/kT), per second, with that activation energy as E. The prefactor is assumed, and entropies and correlation are left out, so it may be off by a few powers of ten.", "at_100_C": {"easiest direction": {"r²SCAN": -5.1, "PBEsol": -5.1, "RPBE": -2.4, "spread": 2.7}, "perfect crystal": {"r²SCAN": -7.9, "PBEsol": -9.5, "RPBE": -5.2, "spread": 4.3}}, "at_400_C": {"easiest direction": {"r²SCAN": 3.2, "PBEsol": 3.2, "RPBE": 4.7, "spread": 1.5}, "perfect crystal": {"r²SCAN": 1.6, "PBEsol": 0.7, "RPBE": 3.1, "spread": 2.4}}}}, "structures": {"of": "Te in place of Cu, with one Cu vacancy, at the interface, relaxed in r²SCAN", "cell_A": [[7.5849, 4.3791, 0.0], [-7.5849, 4.3791, 0.0], [0.0, 0.0, 23.9352]], "interface_at_z_A": 11.97, "symbols": "Ta Ta Ta N N N Ta Ta Ta N N N Ta Ta Ta N N N Cu Cu Cu Cu Cu Cu Cu Cu Cu Cu Cu Cu N N N Ta Ta Ta N N N Ta Ta Ta N N N N N N Ta Ta Ta N N N Ta Ta Ta N N N N N N Ta Ta Ta N N N Ta Ta Ta N N N Cu Cu Cu Cu Cu Cu Cu Cu Cu Cu Cu Cu Cu Cu Cu Cu Cu Cu Cu Cu Cu Cu Cu Cu Cu Cu Cu Cu Cu Cu Cu Cu Cu Cu Cu Cu Cu Cu Cu Cu Cu Cu Cu Cu Cu Cu Cu Cu Cu Cu Cu Cu Cu Cu Cu Cu Cu Cu Cu Cu Cu Cu Cu Cu Cu Cu Cu Cu Cu Cu Te", "lowest_form_A": [[-1.68, 2.92, 19.83], [3.37, 0.01, 19.83], [0.84, 1.46, 19.83], [1.68, 2.92, 20.98], [1.68, 0.0, 21.09], [-0.84, 1.46, 21.1], [-4.21, 7.3, 19.83], [0.84, 4.39, 19.83], [-1.69, 5.84, 19.83], [-0.84, 7.3, 20.98], [-0.84, 4.38, 21.09], [-3.37, 5.84, 21.1], [0.85, 7.3, 19.83], [5.9, 4.39, 19.83], [3.37, 5.84, 19.83], [4.21, 7.3, 20.98], [4.21, 4.38, 21.09], [1.68, 5.84, 21.1], [1.68, 2.92, 22.86], [2.97, 0.68, 22.65], [0.45, 0.78, 22.65], [-0.9, 2.92, 22.65], [-0.84, 7.3, 22.86], [0.45, 5.06, 22.65], [-2.08, 5.16, 22.65], [-3.43, 7.3, 22.65], [4.21, 7.3, 22.86], [5.5, 5.06, 22.65], [2.98, 5.16, 22.65], [1.63, 7.3, 22.65], [1.68, 2.92, 12.86], [1.71, -0.01, 12.76], [-0.87, 1.49, 12.8], [-1.69, 2.93, 14.05], [3.37, 0.01, 14.02], [0.83, 1.45, 13.98], [1.68, 2.92, 15.51], [1.68, 0.01, 15.5], [-0.84, 1.46, 15.51], [3.37, 2.92, 16.93], [3.37, 0.0, 16.93], [0.84, 1.46, 16.92], [1.68, 2.92, 18.34], [1.68, 0.0, 18.34], [-0.84, 1.46, 18.35], [-0.85, 7.31, 12.86], [-0.85, 4.39, 12.77], [-3.38, 5.84, 12.77], [-4.21, 7.31, 14.02], [0.84, 4.39, 14.02], [-1.69, 5.85, 14.02], [-0.84, 7.31, 15.51], [-0.84, 4.39, 15.51], [-3.37, 5.85, 15.51], [0.84, 7.3, 16.92], [0.84, 4.38, 16.93], [-1.69, 5.85, 16.93], [-0.84, 7.3, 18.34], [-0.84, 4.38, 18.35], [-3.37, 5.84, 18.35], [4.21, 7.3, 12.88], [4.2, 4.38, 12.77], [1.68, 5.84, 12.76], [0.84, 7.31, 14.0], [5.9, 4.39, 14.03], [3.36, 5.84, 14.03], [4.21, 7.3, 15.52], [4.21, 4.38, 15.51], [1.68, 5.84, 15.51], [5.9, 7.3, 16.93], [5.9, 4.38, 16.93], [3.37, 5.84, 16.93], [4.21, 7.3, 18.34], [4.21, 4.38, 18.34], [1.68, 5.84, 18.34], [2.96, 2.16, 0.83], [4.23, 0.01, 0.84], [1.69, -0.01, 0.77], [0.4, 2.19, 0.83], [-0.84, 1.45, 2.89], [-2.1, 3.64, 2.87], [0.42, 3.64, 2.87], [1.69, 1.44, 2.87], [0.44, 0.71, 4.92], [-0.83, 2.9, 4.93], [1.72, 2.91, 4.92], [2.97, 0.72, 4.93], [1.71, -0.03, 6.97], [0.47, 2.19, 6.94], [2.99, 2.18, 6.99], [4.22, -0.02, 7.01], [0.45, 3.7, 9.05], [1.81, 1.42, 9.04], [-2.12, 3.7, 9.07], [2.87, 0.68, 11.22], [1.66, 2.88, 10.99], [-0.91, 2.93, 11.34], [0.43, 6.54, 0.83], [1.7, 4.39, 0.83], [-0.84, 4.37, 0.77], [-2.13, 6.57, 0.83], [-3.36, 5.83, 2.89], [-4.62, 8.02, 2.87], [-2.1, 8.02, 2.87], [-0.84, 5.81, 2.87], [-2.1, 5.09, 4.94], [-3.35, 7.28, 4.93], [-0.83, 7.26, 4.92], [0.44, 5.08, 4.93], [-0.83, 4.36, 6.98], [-2.1, 6.53, 7.0], [0.45, 6.53, 6.98], [1.71, 4.37, 7.0], [-2.17, 7.93, 9.07], [-0.83, 5.81, 9.06], [-3.37, 5.8, 9.15], [-4.64, 8.02, 9.07], [-0.86, 7.26, 10.99], [0.45, 5.06, 11.2], [-2.12, 5.14, 11.21], [-3.46, 7.26, 11.2], [5.49, 6.54, 0.83], [6.76, 4.39, 0.83], [4.22, 4.37, 0.77], [2.93, 6.57, 0.84], [1.69, 5.83, 2.89], [0.44, 8.02, 2.87], [2.95, 8.02, 2.88], [4.22, 5.82, 2.87], [2.96, 5.1, 4.94], [1.7, 7.28, 4.93], [4.22, 7.28, 4.94], [5.49, 5.1, 4.93], [4.22, 4.35, 6.98], [2.96, 6.54, 7.01], [5.49, 6.55, 6.99], [6.76, 4.32, 6.94], [2.94, 8.0, 9.07], [4.17, 5.8, 9.07], [1.7, 5.82, 9.15], [0.49, 7.92, 9.03], [4.17, 7.31, 11.01], [5.49, 5.01, 11.33], [2.96, 5.16, 11.21], [1.59, 7.34, 11.22], [-0.76, 1.39, 9.29]], "top_of_the_easiest_route_A": [[-1.68, 2.92, 19.83], [3.37, 0.01, 19.83], [0.84, 1.46, 19.83], [1.68, 2.92, 20.98], [1.68, 0.0, 21.09], [-0.84, 1.46, 21.1], [-4.21, 7.3, 19.83], [0.84, 4.39, 19.83], [-1.69, 5.84, 19.83], [-0.84, 7.3, 20.98], [-0.84, 4.38, 21.09], [-3.37, 5.84, 21.1], [0.85, 7.3, 19.83], [5.9, 4.39, 19.83], [3.37, 5.84, 19.83], [4.21, 7.3, 20.98], [4.21, 4.38, 21.09], [1.68, 5.84, 21.1], [1.68, 2.92, 22.86], [2.97, 0.68, 22.65], [0.45, 0.78, 22.65], [-0.9, 2.92, 22.65], [-0.84, 7.3, 22.86], [0.45, 5.06, 22.65], [-2.08, 5.16, 22.65], [-3.43, 7.3, 22.65], [4.21, 7.3, 22.86], [5.5, 5.06, 22.65], [2.98, 5.16, 22.65], [1.63, 7.3, 22.65], [1.68, 2.91, 12.88], [1.69, -0.01, 12.76], [-0.84, 1.44, 12.79], [-1.68, 2.92, 14.05], [3.37, 0.0, 14.01], [0.84, 1.45, 14.03], [1.69, 2.91, 15.52], [1.69, -0.0, 15.51], [-0.84, 1.46, 15.52], [3.37, 2.92, 16.93], [3.37, -0.0, 16.93], [0.84, 1.46, 16.93], [1.69, 2.92, 18.34], [1.69, -0.0, 18.34], [-0.84, 1.46, 18.35], [-0.85, 7.29, 12.86], [-0.82, 4.36, 12.8], [-3.4, 5.85, 12.78], [-4.21, 7.3, 14.02], [0.84, 4.38, 14.05], [-1.69, 5.82, 13.99], [-0.84, 7.3, 15.51], [-0.84, 4.38, 15.52], [-3.37, 5.84, 15.51], [0.84, 7.3, 16.93], [0.84, 4.38, 16.93], [-1.69, 5.84, 16.92], [-0.84, 7.3, 18.34], [-0.84, 4.38, 18.35], [-3.37, 5.84, 18.34], [4.22, 7.29, 12.88], [4.22, 4.37, 12.77], [1.68, 5.83, 12.78], [0.85, 7.3, 14.02], [5.9, 4.37, 14.03], [3.37, 5.83, 14.02], [4.22, 7.3, 15.52], [4.22, 4.38, 15.51], [1.69, 5.84, 15.51], [5.9, 7.3, 16.93], [5.9, 4.38, 16.93], [3.37, 5.84, 16.93], [4.21, 7.3, 18.34], [4.21, 4.38, 18.35], [1.69, 5.84, 18.35], [2.95, 2.18, 0.83], [4.22, 0.04, 0.83], [1.68, 0.01, 0.77], [0.39, 2.21, 0.83], [-0.85, 1.49, 2.89], [-2.11, 3.68, 2.86], [0.4, 3.69, 2.85], [1.67, 1.48, 2.86], [0.42, 0.75, 4.93], [-0.86, 2.96, 4.92], [1.66, 2.97, 4.9], [2.94, 0.78, 4.92], [1.71, 0.04, 6.99], [0.4, 2.18, 6.94], [2.91, 2.27, 6.94], [4.22, 0.06, 7.01], [1.72, 1.41, 9.06], [-0.91, 1.38, 9.19], [1.74, 2.86, 11.02], [3.11, 0.62, 11.2], [0.46, 0.73, 11.23], [-0.99, 2.84, 11.37], [0.42, 6.56, 0.83], [1.69, 4.41, 0.82], [-0.85, 4.39, 0.76], [-2.14, 6.59, 0.82], [-3.38, 5.88, 2.88], [-4.64, 8.07, 2.85], [-2.12, 8.07, 2.86], [-0.86, 5.87, 2.85], [-2.13, 5.16, 4.89], [-3.39, 7.37, 4.9], [-0.85, 7.35, 4.9], [0.42, 5.17, 4.89], [-0.9, 4.48, 6.87], [-2.15, 6.65, 6.91], [0.46, 6.66, 6.93], [1.68, 4.47, 6.94], [-2.18, 8.08, 9.07], [-0.86, 6.07, 8.87], [-3.47, 6.01, 8.96], [-4.66, 8.12, 9.06], [-0.88, 7.2, 10.97], [0.35, 5.07, 11.32], [-2.18, 4.52, 10.12], [-3.37, 7.15, 11.19], [5.48, 6.56, 0.84], [6.75, 4.41, 0.83], [4.21, 4.4, 0.76], [2.93, 6.59, 0.83], [1.68, 5.87, 2.87], [0.43, 8.06, 2.86], [2.95, 8.07, 2.86], [4.21, 5.87, 2.88], [2.95, 5.16, 4.92], [1.7, 7.35, 4.91], [4.22, 7.35, 4.95], [5.48, 5.15, 4.94], [4.19, 4.44, 6.98], [2.96, 6.63, 7.01], [5.47, 6.61, 7.02], [6.73, 4.42, 7.03], [3.05, 8.07, 9.08], [4.21, 5.86, 9.05], [1.71, 5.95, 9.15], [0.46, 8.1, 9.08], [4.14, 7.14, 11.02], [5.48, 4.97, 11.23], [2.94, 5.06, 11.22], [1.61, 7.28, 11.22], [0.16, 3.69, 9.1]]}, "run_times": ["search for forms and paths on the learned potential PET-MAD, 13 runs (107 to 147 atoms): 2 to 4,133 s each on 8 vCPUs (AMD EPYC, Intel Xeon).", "search for forms and paths on the learned potential PET-MAD, 2 runs (146 to 148 atoms): 970 to 6,670 s each on 16 vCPUs (AMD EPYC).", "force constants on the learned potential PET-MAD, from which DFT's optimiser starts, 8 runs (146 to 147 atoms): 48 to 217 s each on 8 vCPUs (AMD EPYC, Intel Xeon).", "r²SCAN relaxations of forms, paths and saddles in the DFT code, 10 runs (146 to 147 atoms): 23 to 116 s each on one H100.", "r²SCAN single point, with a search for lower electronic states, in the DFT code, 18 runs (107 to 147 atoms): 40 to 70 s each on one H100.", "PBEsol stresses of the perfect crystal, for its lattice, in the DFT code (1 atoms): 4 s on 16 vCPUs (AMD EPYC).", "PBEsol single point, with a search for lower electronic states, in the DFT code, 10 runs (107 to 147 atoms): 25 to 57 s each on one H100.", "RPBE stresses of the perfect crystal, for its lattice, in the DFT code (1 atoms): 5 s on 16 vCPUs (AMD EPYC).", "RPBE single point, with a search for lower electronic states, in the DFT code, 10 runs (107 to 147 atoms): 25 to 55 s each on one H100.", "r²SCAN single point, with a search for lower electronic states, in the DFT code (147 atoms): 881 s on 16 vCPUs (AMD EPYC).", "PBEsol single point, with a search for lower electronic states, in the DFT code (147 atoms): 477 s on 16 vCPUs (AMD EPYC).", "RPBE single point, with a search for lower electronic states, in the DFT code (147 atoms): 590 s on 16 vCPUs (AMD EPYC).", "r²SCAN relaxations of forms, paths and saddles in the DFT code, 5 runs (107 to 108 atoms): 264 to 746 s each on 8 vCPUs (AMD EPYC 9755)."]}